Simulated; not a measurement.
{"formula": "MgIr2O6", "space_group": "P4_2/mnm", "property": "magnetic ordering temperature, exchange couplings and magnons", "method": {"name": "r²SCAN linear response, with a classical Monte Carlo", "program": "The DFT code and UppASD 6.0.2"}, "notes": ["These values belong to the calculated collinear order, which may well not be the real one, and another order would have others.", "The spins are turned slightly, with all the electrons free to relax, and the energy is mapped on E = −Σ J e·e over pairs of unit vectors, so a positive J favours parallel spins.", "The Curie–Weiss temperature is much rougher than an ordering temperature, and can have the wrong sign where couplings compete.", "A coupling's neighbours are the number of such pairs that an atom of its first site has, on average.", "The values leave out spin–orbit coupling.", "The remaining notes are on the crystal's structure and ground state.", "Without a U, r²SCAN can turn an insulating oxide or halide with moments into a metal.", "The magnetic orders were compared without spin–orbit coupling, which is strong on Ir, and can change which is lowest.", "r²SCAN can give a metal moments that are too large, or that the real one lacks, and can choose the wrong order."], "caution": "Some of these results are doubtful; see the notes after them.", "values": {"neel_temperature_K": 214, "mean_field_temperature_K": 285, "curie_weiss_temperature_K": -183, "model_keeps_the_order": true, "magnon_bandwidth_meV": 221, "fastest_magnon_speed_km_per_s": 70, "mean_spins_with_what_they_induce_μB": {"Ir": 0.76}, "chief_couplings": [{"pair": "Ir–Ir", "distance_Å": 3.13, "neighbours": 1, "spins": "opposed", "J_meV": -15.6}, {"pair": "Ir–Ir", "distance_Å": 3.54, "neighbours": 4, "spins": "opposed", "J_meV": -11.0}, {"pair": "Ir–Ir", "distance_Å": 4.52, "neighbours": 4, "spins": "parallel", "J_meV": 1.0}, {"pair": "Ir–Ir", "distance_Å": 5.64, "neighbours": 4, "spins": "parallel", "J_meV": 1.6}, {"pair": "Ir–Ir", "distance_Å": 5.64, "neighbours": 4, "spins": "parallel", "J_meV": -0.1}, {"pair": "Ir–Ir", "distance_Å": 6.16, "neighbours": 1, "spins": "opposed", "J_meV": -3.9}, {"pair": "Ir–Ir", "distance_Å": 6.39, "neighbours": 2, "spins": "parallel", "J_meV": 2.1}, {"pair": "Ir–Ir", "distance_Å": 6.39, "neighbours": 2, "spins": "parallel", "J_meV": -0.6}]}, "structure": {"cell": {"a": 4.519, "c": 9.289}, "sites": [["Mg", "2a", 0, 0, 0], ["Ir", "4e", 0, 0, 0.3318], ["O", "4f", 0.3137, 0.3137, 0], ["O", "8j", 0.3008, 0.3008, 0.3306]], "relaxed_in": "r²SCAN", "starting_structure": "a guess, made by putting other elements into another crystal's structure, and relaxing or resizing it with learned potentials"}, "ground_state": {"method": "r²SCAN", "program": "dft", "energy_above_hull_meV_per_atom": 0, "magnetic_order": "antiferromagnetic"}, "notes_on_the_results": {"notes": ["The state that began with all its spins parallel has lost its moments, and lies 11 meV per spin above this order in r²SCAN, which is far less than parallel spins do in the model. So its spins don't follow the model, and none of these values can be relied on.", "An oxide or a halide without a gap is often a false metal, whose couplings can be far from the real crystal's.", "In this calculation it is a metal.", "All of one atom's couplings add up to: Ir +73.7 meV. In such a sum each counts as positive where it favours this order. The model fades them out between 12 and 24 Å, and each sum is of the faded ones, though the chief couplings are given whole. In the model, parallel spins lie 60 meV per spin above this order, with the structure held.", "In the model this order is stable against every small turn, so no spiral, canting or other order lies lower.", "Moments this small change their size as they turn, which the model leaves out, so the temperatures may be wrong by a factor of two or more.", "The magnons are from linear spin-wave theory without anisotropy. The higher magnons would be broadened by the electrons' spin flips. The model holds these small moments at a fixed size, so its magnons may be far off.", "The response is on a k-mesh of 486 points, with a smearing of 0.1 eV.", "A metal's distant couplings converge slowly. In our test on 142 metals of up to 16 atoms, by the force theorem, a k-mesh 1.5 times as fine, with the couplings faded out by 36 Å, changed the mean-field temperature by a median 1%. It changed those stiffnesses and magnon speeds that we would give as values by a median 3%, and one in ten by over 14%, and it reversed the order's stability against small turns in 9 of the metals.", "The remaining notes are on the crystal's structure and ground state.", "By the formula's charges, its Ir has four 5d electrons, and in an octahedron spin–orbit coupling usually leaves such an ion with no moment (J = 0). So the real crystal may well have no moments on Ir, and no order of them. In our tests K₂OsBr₆ and Ba₂YIrO₆ kept their moments even with the coupling, though both are really non-magnetic (Warzanowski et al., doi:10.1103/PhysRevB.108.125120, 2023; and Hammerath et al., arXiv:1707.06027, 2017)."]}, "run_times": {"this_property": ["r²SCAN single point (18 atoms, 72 k-points, spin-polarised, light settings): 16 s on 4 vCPUs (AMD EPYC).", "r²SCAN single point with exchange couplings (18 atoms, 486 k-points, spin-polarised): 9.0 min on 8 vCPUs (Intel Xeon).", "UppASD, classical Heisenberg Monte Carlo temperature scan with the model's ground state and spin waves (4 spins and 2,450 couplings per cell, supercells of some thousands of spins): 8.1 min on 2 vCPUs (AMD EPYC).", "Together these used 89 vCPU-minutes."]}}